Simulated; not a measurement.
{"formula": "BaSiTeO6", "space_group": "P-31c", "property": "refractive index and optical absorption", "method": {"name": "r²SCAN by independent particles, moved to HSE06's gap, without excitons, local fields, phonons or spin–orbit coupling", "program": "dft", "known_error": "In our tests on 54 crystals with direct gaps over 1.2 eV, it missed the refractive index measured below the gap by 3% on average, while Abbe numbers were about a quarter too high, and absorption near the edge was often only half the measured."}, "notes": ["If p, d or f levels of Te form a band edge, spin–orbit coupling mixes them, which can brighten a weak or forbidden transition, though not one that parity forbids, and can shrink the spread between polarisations.", "The remaining notes are on the crystal's structure and ground state.", "The gap in r²SCAN is typically 20 to 30% too narrow, by our tests."], "structure": {"cell": {"a": 4.981, "c": 11.694}, "sites": [["Ba", "2b", 0, 0, 0], ["Si", "2c", "1/3", "2/3", 0.25], ["Te", "2d", "2/3", "1/3", 0.25], ["O", "12i", 0.0186, 0.3964, 0.1603]], "relaxed_in": "r²SCAN", "starting_structure": "a calculated one from the Alexandria database"}, "values": {"refractive_index_at_long_wavelengths": 1.77, "electronic_permittivity": 3.13, "refractive_index_at_589_nm": 1.79, "refractive_index_at_589_nm_by_polarisation": {"across c": 1.8, "along c": 1.77}, "birefringence_at_long_wavelengths": 0.035, "birefringence_at_589_nm": 0.038, "abbe_number": 52, "onset_of_direct_absorption_at_1_per_μm_eV": 5.74, "onset_above_band_gap_eV": 0.42, "onset_of_direct_absorption_at_10_per_μm_eV": 6.06, "direct_absorption_at_589_nm_per_μm": 0, "efficiency_of_an_ideal_solar_cell_0.5_μm_thick_by_direct_absorption_percent": 0.0}, "ground_state": {"method": "r²SCAN", "program": "dft", "energy_above_hull_meV_per_atom": 18, "magnetic_order": "none"}, "notes_on_the_results": {"notes": ["Every transition is moved up by 1.11 eV, which makes the least direct gap 5.49 eV, as in HSE06. The band gap in HSE06 is 5.33 eV, and without phonons nothing is absorbed between the two.", "The transition across r²SCAN's least direct gap, at Γ, is weak: its Kane energy 2|p|²/m is 0.06 eV, as a mean over polarisations (0.09 across c and 0.00 along c). That is summed over the 2 transitions within about 0.03 eV of the lowest. The first transition at that point whose mean Kane energy is 1 eV or more lies 0.40 eV higher.", "Some polarisation reaches 1 per μm at 5.69 eV, and at 5.81 eV all of them do, a spread of 0.12 eV. By axis, it is first reached at 5.69 eV across c and 5.81 eV along c.", "Up to 12 eV, the mean ε₂, smoothed by 0.1 eV, has peaks of 2.3 at 6.6 eV, 3.3 at 9.8 eV and 5.1 at 10.9 eV.", "The onsets share the error of HSE06's gap. In our tests on crystals other than halides to which it gave 4 to 6 eV, HSE06 missed 14 measured band gaps by 0.4 eV on average, nearly always too narrow, and 28 edges of absorption by as much, either way."]}, "run_times": {"this_property": ["HSE06 single point with band energies (18 atoms, 32 k-points, bands at 2 k-points): 31 s on 16 vCPUs (AMD EPYC).", "r²SCAN single point with independent-particle optics, 2 runs (18 atoms, 75 k-points): 14 s (1 k-point for the optics, 42 empty bands) and 5.9 min (65 empty bands, k·p interpolation between the k-points) on 4 vCPUs (AMD EPYC).", "Together these used 33 vCPU-minutes."]}}